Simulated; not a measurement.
{"formula": "BaAg3Bi2", "space_group": "C2/m", "property": "electric field gradients and quadrupole couplings", "method": {"name": "r²SCAN+rVV10", "program": "dft", "known_error": "In our tests on 74 crystals, 83 quadrupole couplings of various elements lay typically 10% from the measured ones, and within 25% four times in five, though small ones can be far off."}, "notes": ["The gradients are for atoms at rest. Vzz is the tensor's principal value of largest size. A coupling is the size of eQVzz/h, for the isotope's tabulated quadrupole moment Q (Stone, IAEA, INDC(NDS)-0833, 2021, and for Bi arXiv:2503.19488). A site's number counts its element's sites in the structure's order. The gradients are calculated with harder PAW data than usual, which can change the gradients at elements other than Bi by about a tenth.", "Spin–orbit coupling is left out, which can move the gradients at and beside Bi. In our tests it moved some heavy elements' by next to nothing, and Bi's in Bi₂Se₃ by over half."], "caution": "Some of these results are doubtful; see the notes after them.", "structure": {"cell": {"a": 17.987, "b": 4.713, "c": 8.503, "beta": 115.06}, "sites": [["Ba", "4i", 0.1412, 0, 0.0675], ["Ag", "4i", 0.0451, 0, 0.402], ["Ag", "4i", 0.3024, 0, 0.5278], ["Ag", "4i", 0.4126, 0, 0.3649], ["Bi", "4i", 0.1987, 0, 0.7103], ["Bi", "4i", 0.4764, 0, 0.8006]], "relaxed_in": "r²SCAN+rVV10", "starting_structure": "a calculated one from the Alexandria database"}, "values": {"sites": {"Ba": {"Vzz_1e21_V_per_m2": -0.95, "asymmetry": 0.17, "isotope": "137Ba", "quadrupole_coupling_size_MHz": 5.44, "highest_NQR_line_MHz": 2.73}, "Ag1": {"Vzz_1e21_V_per_m2": 5.26, "asymmetry": 0.21}, "Ag2": {"Vzz_1e21_V_per_m2": -3.94, "asymmetry": 0.53}, "Ag3": {"Vzz_1e21_V_per_m2": 4.84, "asymmetry": 0.41}, "Bi1": {"Vzz_1e21_V_per_m2": 11.6, "asymmetry": 0.81, "Vzz_axis": "along b", "isotope": "209Bi", "quadrupole_coupling_size_MHz": 118, "highest_NQR_line_MHz": 18.7}, "Bi2": {"Vzz_1e21_V_per_m2": 63.4, "asymmetry": 0.13, "Vzz_axis": "towards a neighbouring Bi", "isotope": "209Bi", "quadrupole_coupling_size_MHz": 647, "highest_NQR_line_MHz": 108}}}, "ground_state": {"method": "r²SCAN+rVV10", "program": "dft", "energy_above_hull_meV_per_atom": 66, "magnetic_order": "none"}, "notes_on_the_results": {"notes": ["At Bi1, a coarser mesh of k-points changes the gradient by 8%.", "By Löwdin's projections, Bi1's p orbital along the axis of Vzz holds 1.30 electrons, and the two across it 1.32 each on average; Bi2's p orbital along the axis of Vzz holds 1.06 electrons, and the two across it 1.36 each on average. These counts move charge from anions to cations, so they compare only between sites with like neighbours, and to about 0.03 electron. In our tests such counts followed large changes of a gradient, but not always those of about 10%.", "At Ba, Ag1, Ag2 and Ag3, a coarser mesh of k-points may change the gradient by up to a quarter, or by 0.04 × 10²¹ V/m² where it is small.", "Where the asymmetry is near 1, Vzz's sign and axis say little."]}, "run_times": {"this_property": ["r²SCAN+rVV10 single point with electric field gradients, 2 runs (12 atoms, 800 eV cutoff): 85 s (288 k-points) and 2.0 min (648 k-points) on 16 vCPUs (Intel Xeon).", "r²SCAN+rVV10 single point (12 atoms, 288 k-points): 17 s on 16 vCPUs (AMD EPYC).", "Together these used 59 vCPU-minutes."]}}